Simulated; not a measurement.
{"defect": "a vacancy of O", "place": "1.3 Å into the amorphous Y₂O₃ from interface 1, amorphous Y₂O₃ under amorphous SiO₂", "stack": "amorphous Y₂O₃ on amorphous SiO₂", "series": ["the O vacancy in a stack of amorphous Y₂O₃ on amorphous SiO₂, by its depth at interface 1, amorphous Y₂O₃ under amorphous SiO₂"], "model": "The clean cell has 205 atoms and is 11.0 × 11.0 Å in the plane. It repeats 12 Å of amorphous Y₂O₃ and 13 Å of amorphous SiO₂, with no vacuum. The periodic stack has 12 Å of amorphous Y₂O₃ and 13 Å of amorphous SiO₂, with two abrupt interfaces and no hydrogen. Both glasses were melted and quenched together, with walls to keep their cations from mixing, on the learned potential NEP89, and then annealed on the learned potential PET-MAD, while a restraint kept the layers from polarising along the normal. This one was chosen from 8 that r²SCAN relaxed, by their energies, gaps, built-in fields and odd coordinations. r²SCAN aged it by keeping whichever of 770 local disturbances lowered it, and relaxed its atoms and its period at a fixed area. The disorder of so small a cell leaves a built-in field of about 0.5 V/nm in the amorphous Y₂O₃, in r²SCAN. It is one model of many possible local structures.", "method": "Plane-wave PAW DFT in our DFT code, with waves that fade out about a cutoff of 510 eV and end at 561, the one k-point (¼, ¼, ¼) and 0.01 eV of Gaussian smearing. The meta-GGA r²SCAN and the screened hybrid HSE06 each relaxed all the atoms, at a fixed lattice. The learned potential PET-MAD, which knows no charge, relaxed 40 starts near this site and proposed 5 forms. Rough neutral single points, and then the relaxed states' orbitals, suggested which charges could be stable with the Fermi level between about -1.5 and 6.0 eV on HSE06's scale below. No charge past ±4 was tried, nor past ±2 in a cell that differs from the clean one only by an O atom or an added H. r²SCAN relaxed the likeliest forms, and some that were built by rule, with the charge +2, +1, 0 or −1. In each charge that it held, it also relaxed any new form among the lowest two that another learned potential found from those forms and 32 or more distortions. That search had two rounds, whose starts and forms are counted together, repeats included. The second had more and other distortions, and handed up to twice as many forms to r²SCAN. HSE06 relaxed the lowest of them and further starts, with the charge +2, +1, 0 or −1. Each charge's lowest state was then solved again, in every functional, with a free spin and a search for lower electronic states. A charge counts only if it stays at the defect. Its periodic images are removed by this study's own solution of Komsa and Pasquarello's model, with a Gaussian charge and a fitted dipole between layers of calculated permittivity, lined up at the far atoms. As a check, HSE06 relaxed each state again in a cell of twice the area, without that search. A layer's band edges are calculated apart, in the same functional on a k-mesh, and lined up by the potential at its inner atoms. They are the bulk material's, and lack a thin layer's confinement, though a monolayer's are those of the lone sheet. A crystal's have r²SCAN's shift from spin–orbit coupling, which nothing else has, and a glass's lie in the tails of its bands. No energy has vibrations or temperature.", "known_errors": "Against 10 measured levels of dangling bonds at Si and SiC under SiO₂, HSE06 was 0.58 eV off on average (28% of the gap). That failed our check, as it did no better between like cases than predicting no change. On Si its +1/0 levels were on average 0.31 eV too low (28%), and its 0/−1 levels 0.13 eV too high (12%). On SiC those of a C adatom over a second-layer C, which may not be the measured centre, were 2.01 eV too high (62%). Against 46 measured levels of main-group defects in bulk crystals, placed in the middle of such stacks' channels, HSE06 gave a value for 43, and was 0.13 eV off on average (7% of the gap). That missed our marks, but beat predicting no change between like cases. Against 24 measured levels of transition metals placed likewise, HSE06 was 0.18 eV off on average (13% of the gap). That passed our check. Against 9 measured levels in insulators, which are less surely assigned, HSE06 gave a value for 7, and was 0.54 eV off on average (8% of the insulator's calculated gap), mostly too low. That missed our marks, but beat predicting no change between like cases. Against 36 measured valence offsets at insulators, HSE06 was 0.73 eV off on average (36% of their size), mostly too low. That missed our marks, but beat predicting no change between like cases. HSE06's isotropic hyperfine couplings were a median of 22% from 9 measured ones. That missed our marks, but beat predicting no change between like cases. A 4×4 k-mesh moved r²SCAN's formation energies of seven defects by up to 0.03 eV (about 1%) in a stack on Si that is 12 Å wide, and a Si vacancy's by 0.18 eV (about 5%) in one of 11 Å. The search for forms had one round unless the method says two, and it can miss a lower one, above all in a glass. After one round, a harder search put some charge over 0.1 eV lower in r²SCAN in 18 of 70 random defects, by 0.55 eV on average (19% of those formation energies) and up to 1.3. After two, a third round did so in 8 of 50 others, by 0.47 eV on average (23% of those formation energies) and up to 1.0. A state with fewer than two unpaired electrons had our DFT code's light search for lower electronic states, and its standard one lowered none of 180 such states. In 139 defects, VASP's r²SCAN levels on the same structures differed by 0.02 eV on average (0.8% of the first layer's HSE06 gap).", "notes": ["A cell of twice the area moves HSE06's energy of charge +2 by -0.20 eV, so the values aren't converged to better than that.", "In a cell of twice the area, charge +2 relaxed to other bonds, which is part of its change there.", "No vacancy was annealed. An ionic glass can close up around an ionised one, so charge +2 may reach lower forms, which would raise its levels. In two bulk cells of amorphous IGZO, anneals gained 0.5 to 0.9 eV, though much of that may have been the glass's own ageing.", "A level within about 1 eV of an edge of amorphous Y₂O₃ may be that of a carrier which the glass traps by itself, beside the defect."], "conventions": "Edges, levels and orbitals count from each functional's own valence edge of amorphous Y₂O₃, where that layer comes nearest to the defect. A formation energy has the Fermi level there, and exchanges atoms with O₂ molecules. Atoms keep their numbers in the clean stack. The near atoms' places count from the defect's centre, with z across the layers. Each is at its periodic image nearest that, so a bond may cross the cell's edge. An IAO charge is an atom's charge in our DFT code's intrinsic atomic orbitals. A distortion includes any shift of whole layers against each other, which so small a cell can exaggerate.", "the_site_in_the_clean_stack_in_HSE06": {"atoms": [{"atom": "O178", "bonds_angstrom": ["Y 2.213", "Y 2.230", "Y 2.249", "Y 2.252"], "bond_angles_degrees": [96.7, 99.3, 101.8, 109.9, 124.2, 126.6], "iao_charge": -0.76}], "distances_between_its_neighbours_angstrom": [3.34, 3.41, 3.46, 3.67, 3.97, 3.98]}, "band_edges_eV": {"HSE06": {"amorphous Y₂O₃": {"valence": 0.0, "conduction": 5.15}, "amorphous SiO₂": {"valence": -1.46, "conduction": 6.01}}, "HISS": {"amorphous Y₂O₃": {"valence": 0.0, "conduction": 5.89}, "amorphous SiO₂": {"valence": -1.7, "conduction": 6.84}}, "TASK": {"amorphous Y₂O₃": {"valence": 0.0, "conduction": 5.53}, "amorphous SiO₂": {"valence": -1.54, "conduction": 6.96}}, "r²SCAN": {"amorphous Y₂O₃": {"valence": 0.0, "conduction": 4.19}, "amorphous SiO₂": {"valence": -1.31, "conduction": 5.05}}}, "lowest held charges as the Fermi level rises through the gap of amorphous Y₂O₃": {"HSE06": ["+2", "+1", "0"], "HISS": ["+2", "+1", "0"], "TASK": ["+2", "+1", "0"], "r²SCAN": ["+2", "+1", "0"]}, "charge_transition_levels": [{"charges": "+2/+1", "eV": {"HSE06": 3.73, "HISS": 4.26, "TASK": 3.26, "r²SCAN": 3.0}, "against amorphous Y₂O₃": {"in the gap": ["HSE06", "HISS", "TASK", "r²SCAN"]}, "in_HSE06": {"both_charges_can_be_the_lowest": true, "mass_weighted_distortion_angstrom_root_u": 5.3, "note": "The two charges differ in their bonds, so the distortion and any relaxation energy include that rebonding, which may have a barrier.", "from the edges of amorphous Y₂O₃, eV": {"over_valence": 3.73, "under_conduction": 1.43}, "from the edges of amorphous SiO₂, eV": {"over_valence": 5.19, "under_conduction": 2.28}, "at the fixed atoms of charge +2": {"vertical_level_eV": 4.98, "relaxation_energy_eV": 1.25}, "at the fixed atoms of charge +1": {"vertical_level_eV": 2.16, "relaxation_energy_eV": 1.57}, "eV in a cell of twice the area": 3.88}}, {"charges": "+1/0", "eV": {"HSE06": 4.2, "HISS": 4.8, "TASK": 3.83, "r²SCAN": 3.5}, "against amorphous Y₂O₃": {"in the gap": ["HSE06", "HISS", "TASK", "r²SCAN"]}, "in_HSE06": {"both_charges_can_be_the_lowest": true, "mass_weighted_distortion_angstrom_root_u": 4.2, "from the edges of amorphous Y₂O₃, eV": {"over_valence": 4.2, "under_conduction": 0.95}, "from the edges of amorphous SiO₂, eV": {"over_valence": 5.66, "under_conduction": 1.81}, "at the fixed atoms of charge +1": {"vertical_level_eV": 5.09, "relaxation_energy_eV": 0.89}, "at the fixed atoms of charge 0": {"vertical_level_eV": 3.13, "relaxation_energy_eV": 1.07}, "eV in a cell of twice the area": 4.25}}], "U = E(q+1) + E(q−1) − 2E(q), in eV, by q": {"+1": {"HSE06": 0.47, "HISS": 0.54, "TASK": 0.56, "r²SCAN": 0.5}}, "charge_states": [{"charge": "+2", "formation_energy_eV": {"HSE06": -1.26, "HISS": -1.97, "r²SCAN": 0.41}, "in_HSE06": {"net_spin_moment_mu_B": 0, "atoms": [{"atom": "Y22", "bonds_angstrom": {"O87": 2.06, "O198": 2.312, "O88": 2.327, "O168": 2.346, "O95": 2.447}, "iao_charge": 1.29, "iao_charge_in_the_clean_stack": 1.27}, {"atom": "Y38", "bonds_angstrom": {"O69": 2.127, "O144": 2.186, "O92": 2.257, "O189": 2.327, "O149": 2.337}, "iao_charge": 1.31, "iao_charge_in_the_clean_stack": 1.32}, {"atom": "Y5", "bonds_angstrom": {"O95": 2.143, "O155": 2.202, "O180": 2.265, "O99": 2.292, "O189": 2.418, "O57": 2.868}, "iao_charge": 1.33, "iao_charge_in_the_clean_stack": 1.34}, {"atom": "Y18", "bonds_angstrom": {"O87": 2.124, "O68": 2.207, "O69": 2.254, "O164": 2.388, "O45": 2.407, "O99": 2.586, "O171": 2.791}, "iao_charge": 1.29, "iao_charge_in_the_clean_stack": 1.29}], "distances_across_the_defect_angstrom": {"Y22–Y18": 3.76, "Y38–Y18": 3.77, "Y22–Y5": 3.97, "Y38–Y5": 3.99, "Y5–Y18": 4.32, "Y22–Y38": 4.56}, "new_bonds_angstrom": {"Y3–O196": 2.78, "Y36–O72": 2.69, "Y39–O142": 2.96}, "largest_move_of_a_host_atom_angstrom": {"within 5 Å": 0.43, "beyond": 0.61}, "localised_orbitals": [{"eV": 4.7, "spin": "both", "filling": 0.0, "share_on_the_near_atoms": 0.52, "largest_shares": {"Y22": 0.14, "Y25": 0.09, "Y18": 0.06, "Y38": 0.05}}, {"eV": 4.93, "spin": "both", "filling": 0.0, "share_on_the_near_atoms": 0.49, "largest_shares": {"Y25": 0.09, "Y22": 0.09, "Y18": 0.08, "Y38": 0.06}}], "included_correction_for_periodic_images_eV": 0.22, "near_atoms_angstrom": {"O99": [-1.64, -0.98, 1.21], "O69": [2.17, -0.73, 0.06], "O95": [-1.61, 1.25, -1.27], "Y18": [0.63, -2.17, 0.86], "Y38": [1.99, 1.33, 0.56], "Y5": [-2.0, 1.25, 0.84], "O87": [-0.23, -2.33, -1.08], "O189": [0.12, 1.78, 1.88], "Y22": [-0.81, -0.81, -2.33], "O198": [1.38, -0.26, -2.83], "O149": [1.44, 2.56, -1.35], "Si120": [-2.01, -1.62, 2.67], "O57": [-0.65, 3.77, 0.53], "O171": [-0.56, -1.87, 3.36], "Si103": [-0.26, 3.34, 2.05], "O88": [-2.89, -1.8, -2.02], "O155": [-3.99, 0.64, 0.13], "O164": [2.41, -2.26, 2.44], "O68": [2.0, -3.63, -0.07], "O144": [3.93, 1.46, -0.43], "O45": [-0.72, -4.15, 1.08], "O92": [3.48, 1.43, 2.25], "O168": [-0.13, -2.6, -3.68], "O180": [-3.47, 2.78, 1.64]}}, "change of HSE06's formation energy in a cell of twice the area, eV": -0.2}, {"charge": "+1", "formation_energy_eV": {"HSE06": 2.47, "HISS": 2.29, "r²SCAN": 3.41}, "in_HSE06": {"net_spin_moment_mu_B": 1, "atoms": [{"atom": "Y22", "bonds_angstrom": {"O87": 2.076, "O198": 2.304, "O88": 2.323, "O168": 2.443, "O95": 2.496}, "iao_charge": 1.19, "iao_charge_in_the_clean_stack": 1.27}, {"atom": "Y38", "bonds_angstrom": {"O69": 2.178, "O144": 2.223, "O92": 2.292, "O189": 2.355, "O149": 2.38}, "iao_charge": 1.21, "iao_charge_in_the_clean_stack": 1.32}, {"atom": "Y5", "bonds_angstrom": {"O95": 2.162, "O155": 2.235, "O99": 2.301, "O180": 2.331, "O189": 2.44, "O57": 2.941}, "iao_charge": 1.26, "iao_charge_in_the_clean_stack": 1.34}, {"atom": "Y18", "bonds_angstrom": {"O87": 2.113, "O68": 2.267, "O69": 2.308, "O164": 2.412, "O45": 2.477, "O99": 2.658, "O171": 2.834}, "iao_charge": 1.17, "iao_charge_in_the_clean_stack": 1.29}], "distances_across_the_defect_angstrom": {"Y38–Y18": 3.54, "Y22–Y18": 3.57, "Y22–Y5": 3.74, "Y38–Y5": 3.83, "Y5–Y18": 4.12, "Y22–Y38": 4.3}, "largest_move_of_a_host_atom_angstrom": {"within 5 Å": 0.25, "beyond": 0.19}, "hirshfeld_spins": {"Y18": 0.22, "Y38": 0.21, "Y22": 0.16, "Y5": 0.16}, "hyperfine_couplings_MHz": [{"atom": "Y38", "isotope": "Y-89", "isotropic": -49.3, "principal_values": [-57.8, -46.0, -44.2]}, {"atom": "Y22", "isotope": "Y-89", "isotropic": -40.9, "principal_values": [-44.2, -39.8, -38.8]}, {"atom": "Y18", "isotope": "Y-89", "isotropic": -35.4, "principal_values": [-43.0, -32.3, -30.9]}, {"atom": "O99", "isotope": "O-17", "isotropic": -29.4, "principal_values": [-34.3, -27.0, -26.8]}], "localised_orbitals": [{"eV": 2.83, "spin": "up", "filling": 1.0, "share_on_the_near_atoms": 0.93, "largest_shares": {"Y38": 0.18, "Y18": 0.18, "Y22": 0.13, "Y5": 0.11}}, {"eV": 4.73, "spin": "down", "filling": 0.0, "share_on_the_near_atoms": 0.77, "largest_shares": {"Y22": 0.15, "Y18": 0.15, "Y38": 0.13, "Y5": 0.08}}, {"eV": 5.32, "spin": "up", "filling": 0.0, "share_on_the_near_atoms": 0.58, "largest_shares": {"Y22": 0.12, "Y18": 0.1, "Y38": 0.09, "Y5": 0.06}}, {"eV": 5.49, "spin": "down", "filling": 0.0, "share_on_the_near_atoms": 0.41, "largest_shares": {"Y22": 0.13, "Y5": 0.05, "Y34": 0.05, "O95": 0.04}}], "included_correction_for_periodic_images_eV": 0.06, "near_atoms_angstrom": {"Y38": [1.91, 1.2, 0.53], "Y18": [0.63, -2.09, 0.81], "Y5": [-1.9, 1.16, 0.77], "O99": [-1.8, -1.09, 1.21], "Y22": [-0.75, -0.78, -2.21], "O69": [2.41, -0.86, 0.0], "O95": [-1.73, 1.36, -1.37], "O189": [0.14, 1.79, 1.95], "O87": [-0.19, -2.44, -1.11], "O198": [1.41, -0.26, -2.83], "O149": [1.4, 2.54, -1.37], "Si120": [-2.08, -1.71, 2.69], "O57": [-0.58, 3.78, 0.56], "O171": [-0.61, -1.9, 3.35], "O88": [-2.82, -1.81, -2.0], "Si103": [-0.23, 3.35, 2.09], "O155": [-3.97, 0.61, 0.13], "O164": [2.39, -2.24, 2.45], "O68": [2.03, -3.63, -0.08], "O144": [3.91, 1.43, -0.43], "O92": [3.45, 1.34, 2.23], "O45": [-0.72, -4.14, 1.13], "O168": [-0.1, -2.62, -3.67], "O180": [-3.41, 2.7, 1.67]}}, "change of HSE06's formation energy in a cell of twice the area, eV": -0.06}, {"charge": "0", "formation_energy_eV": {"HSE06": 6.66, "HISS": 7.1, "r²SCAN": 6.9}, "in_HSE06": {"net_spin_moment_mu_B": 0, "atoms": [{"atom": "Y22", "bonds_angstrom": {"O87": 2.116, "O198": 2.292, "O88": 2.381, "O95": 2.414, "O168": 2.831}, "iao_charge": 1.01, "iao_charge_in_the_clean_stack": 1.27}, {"atom": "Y38", "bonds_angstrom": {"O69": 2.205, "O144": 2.273, "O92": 2.338, "O189": 2.371, "O149": 2.39}, "iao_charge": 1.15, "iao_charge_in_the_clean_stack": 1.32}, {"atom": "Y5", "bonds_angstrom": {"O95": 2.194, "O155": 2.281, "O99": 2.297, "O180": 2.419, "O189": 2.42}, "iao_charge": 1.19, "iao_charge_in_the_clean_stack": 1.34}, {"atom": "Y18", "bonds_angstrom": {"O87": 2.112, "O68": 2.327, "O69": 2.33, "O164": 2.459, "O45": 2.52, "O99": 2.689, "O171": 2.928}, "iao_charge": 1.08, "iao_charge_in_the_clean_stack": 1.29}], "distances_across_the_defect_angstrom": {"Y22–Y18": 3.39, "Y38–Y18": 3.43, "Y22–Y5": 3.48, "Y38–Y5": 3.69, "Y5–Y18": 3.97, "Y22–Y38": 4.01}, "largest_move_of_a_host_atom_angstrom": {"within 5 Å": 0.08, "beyond": 0.04}, "localised_orbitals": [{"eV": 3.63, "spin": "both", "filling": 1.0, "share_on_the_near_atoms": 0.92, "largest_shares": {"Y22": 0.2, "Y18": 0.18, "Y38": 0.17, "Y5": 0.14}}, {"eV": 5.62, "spin": "both", "filling": 0.0, "share_on_the_near_atoms": 0.54, "largest_shares": {"Y22": 0.12, "Y5": 0.09, "Y18": 0.07, "Y38": 0.07}}, {"eV": 5.96, "spin": "both", "filling": 0.0, "share_on_the_near_atoms": 0.48, "largest_shares": {"Y5": 0.12, "Y38": 0.09, "Y22": 0.06, "Y18": 0.04}}], "included_correction_for_periodic_images_eV": 0.0, "near_atoms_angstrom": {"Y38": [1.85, 1.14, 0.49], "Y22": [-0.7, -0.65, -2.04], "Y5": [-1.84, 1.08, 0.76], "Y18": [0.61, -2.05, 0.76], "O99": [-1.88, -1.17, 1.24], "O69": [2.48, -0.91, -0.02], "O95": [-1.77, 1.42, -1.41], "O189": [0.13, 1.8, 1.98], "O87": [-0.15, -2.5, -1.16], "O198": [1.41, -0.27, -2.84], "O149": [1.4, 2.52, -1.41], "O88": [-2.79, -1.8, -1.97], "O57": [-0.55, 3.79, 0.56], "Si120": [-2.14, -1.78, 2.72], "Si103": [-0.23, 3.36, 2.09], "O171": [-0.67, -1.94, 3.39], "O155": [-3.97, 0.58, 0.13], "O164": [2.38, -2.25, 2.45], "O144": [3.9, 1.4, -0.44], "O68": [2.07, -3.65, -0.1], "O92": [3.42, 1.28, 2.21], "O45": [-0.73, -4.15, 1.14], "O180": [-3.42, 2.66, 1.69], "O168": [-0.02, -2.8, -3.74]}}, "change of HSE06's formation energy in a cell of twice the area, eV": 0.0}], "to_add_to_HSE06's_formation_energies_eV": {"with O from amorphous Y₂O₃ that is in equilibrium with the element Y": -5.96}, "charges_tried_and_not_held": {"HSE06": {"−1": "the charge or a change of bonds went elsewhere in the stack"}, "r²SCAN": {"−1": "the charge or a change of bonds went elsewhere in the stack"}}, "agreement_of_the_functionals": {"formation_energies_of_one_sign": "2 of 3"}, "run_times": ["r²SCAN relaxation in our DFT code (205 atoms): 38 s on 16 vCPUs (AMD EPYC).", "search of the defect's forms with the learned potential PET-MAD, 2 runs (204 atoms): 246 to 286 s each on 16 vCPUs (AMD EPYC).", "r²SCAN single point with a search for lower states in our DFT code (205 atoms): 169 s on 16 vCPUs (AMD EPYC).", "r²SCAN rough single points on the proposed forms in our DFT code, 2 runs (204 atoms): 60 to 95 s each on 16 vCPUs (AMD EPYC 9755).", "r²SCAN relaxation in our DFT code, 8 runs (204 to 205 atoms): 11 to 16 s each on one H100.", "relaxations with a learned potential, and not DFT, 6 runs (204 atoms): 7 to 17 s each on one shared H100.", "r²SCAN single point with a search for lower states in our DFT code, 3 runs (204 atoms): 12 to 19 s each on one H100.", "HSE06 relaxation in our DFT code (205 atoms): 310 s on 16 vCPUs (AMD EPYC).", "HSE06 single point with a search for lower states in our DFT code (205 atoms): 32 s on one H200.", "HSE06 relaxation in our DFT code, 8 runs (204 to 410 atoms): 15 to 57 s each on one H100.", "HSE06 single point with a search for lower states in our DFT code, 7 runs (204 atoms): 29 to 83 s each on one H100.", "HISS single point with a search for lower states in our DFT code, 3 runs (204 atoms): 45 to 58 s each on one H100.", "HISS single point with a search for lower states in our DFT code (205 atoms): 56 s on one H200.", "TASK single point with a search for lower states in our DFT code, 3 runs (204 atoms): 13 to 20 s each on one H100.", "TASK single point with a search for lower states in our DFT code (205 atoms): 130 s on 16 vCPUs (AMD EPYC)."]}